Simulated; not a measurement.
{"formula": "Ba2CuSi2O7", "space_group": "P-42_1m", "property": "surface energy and band edges", "of": {"face": "(2 0 1)", "termination": "O (out of SiO), with half a plane of O at 0.69 Å, half a plane of O at 1.01 Å, SiO at 1.50 Å, Si (out of SiO) at 1.68 Å and 2 Ba at 1.94 Å beneath it as cut"}, "method": {"name": "r²SCAN on a slab", "program": "dft", "known_error": "Magnets with a gap are untested, and on ten faces of other crystals ionisation energies were on average 0.8 eV too low in r²SCAN and 0.4 eV off in HSE06, and up to 1.7 and 1.1 too low."}, "notes": ["The slab was started in the crystal's magnetic order, and no other was tried at the face.", "The band edges are the crystal's own, and leave out the face's states in the gap.", "The moments are sizes, for each element's outermost atoms, however deep those lie. Each is within a sphere whose radius is about 0.4 of its atom's shortest bond, so a change in that bond at the face changes the value by that alone.", "The cut isn't flat, but goes round some atoms.", "The cut breaks 14.3 Ba–O (2.64 to 2.99 Å) and 3.6 Cu–O (1.95 Å) bonds per nm², for the two new faces together.", "The slab's atoms weren't shaken in DFT, so any distortion that orders the orbitals at the face may have been missed. In our tests with a U on six faces whose ions have a choice of orbitals, shaking lowered two surface energies, by 12 and 23%.", "The slab is bare and stoichiometric. A learned potential (PET-OMat) chose its cut and starting positions, from which r²SCAN relaxed it, with its middle held. A reconstruction may have been missed.", "The remaining notes are on the crystal's structure and ground state.", "r²SCAN can choose the wrong magnetic order, or give one to a crystal that really has none."], "caution": "Some of these results are doubtful; see the notes after them.", "structure": {"cell": {"a": 8.331, "c": 5.28}, "sites": [["Ba", "4e", 0.1671, 0.6671, 0.4918], ["Cu", "2a", 0, 0, 0], ["Si", "4e", 0.3658, 0.8658, 0.0235], ["O", "2c", 0, 0.5, 0.8716], ["O", "4e", 0.3662, 0.8662, 0.72], ["O", "8f", 0.0788, 0.1974, 0.846]], "relaxed_in": "r²SCAN", "starting_structure": "a measured one from the Crystallography Open Database", "slab": {"atoms": 144, "thickness_A": 19.6, "surface_cell": {"a": 8.33, "b": 13.45, "gamma": 90.0}}}, "values": {"surface_energy_J_per_m2": 0.8, "ionisation_energy_eV": 6.38, "electron_affinity_eV": 4.81, "gap_at_face_eV": 0.5, "filled_surface_states_above_valence_top_eV": 0.65, "empty_surface_states_below_conduction_bottom_eV": 0.41, "tensile_surface_stress_averaged_over_directions_N_per_m": 0.9, "outer_atoms_move_out_from_slab_middle_A": {"O": -0.47}, "moment_within_spheres_of_topmost_atoms_μB": {"Cu": 0.59}, "their_moment_within_spheres_in_the_crystal_μB": {"Cu": 0.68}}, "ground_state": {"method": "r²SCAN", "program": "dft", "energy_above_hull_meV_per_atom": 25, "magnetic_order": "antiferromagnetic"}, "notes_on_the_results": {"notes": ["Relaxing moves O atoms by up to 1.1 Å, so the values are of a face that has rearranged, and may no longer end as it was cut.", "A calculation of the band edges in HSE06 failed.", "The remaining notes are on the crystal's structure and ground state.", "Without a U, the gap in r²SCAN of a compound with moments on an open d shell can be several times too narrow."]}, "run_times": {"this_property": ["The learned potential PET-OMat, first guess at the structure, which DFT may not use (24 atoms): 11 s on 4 vCPUs (AMD EPYC).", "The learned potential PET-OMat, screening and relaxations of candidate slabs, 4 runs: from 2.3 min (at most 96 atoms, 1 face) to 8.1 min (at most 96 atoms, 10 faces) on 16 vCPUs, summing to 18 min.", "r²SCAN relaxation in a fixed cell, 5 runs (spin-polarised, cell with vacuum): from 36 s (48 atoms, 4 k-points, 5 steps) to 11 min (144 atoms, 6 k-points, 7 steps) on 16 vCPUs (AMD EPYC), summing to 17 min.", "r²SCAN single point, 8 runs (spin-polarised): from 24 s (48 atoms, 4 k-points, cell with vacuum) to 13 min (144 atoms, 12 k-points, cell with vacuum) on 16 vCPUs, summing to 23 min.", "r²SCAN single point, 2 runs (24 atoms, spin-polarised): 35 s (36 k-points) and 37 s (45 k-points) on 4 vCPUs (AMD EPYC).", "r²SCAN single point with band energies, 2 runs (spin-polarised, cell with vacuum): 89 s (72 atoms, 9 k-points, bands at 11 k-points) and 17 min (144 atoms, 12 k-points, bands at 17 k-points) on 16 vCPUs (AMD EPYC).", "r²SCAN single point with band energies (24 atoms, 36 k-points, bands at 1 k-point, spin-polarised): 32 s on 4 vCPUs (AMD EPYC).", "HSE06 single point with band energies (24 atoms, 36 k-points, bands at 5 k-points, spin-polarised): 2.0 min on 16 vCPUs (AMD EPYC).", "HSE06 single point, out of memory (96 atoms, 4 k-points, spin-polarised, cell with vacuum): 22 s on 16 vCPUs (Intel Xeon).", "HSE06 single point (48 atoms, 4 k-points, spin-polarised, cell with vacuum): 53 min on 16 vCPUs (AMD EPYC).", "Together these used 35 vCPU-hours.", "These runs were for 3 cuts of its faces together."]}}